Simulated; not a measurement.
{"material": "amorphous SiO₂/largely crystalline HfO₂ with an oxide layer of 50% Sc and 50% Te", "family": "dipole layers between amorphous silica and largely crystalline hafnia", "design": {"dopant": "Sc", "codopant": "Te", "share": 50}, "added_cations_1e14_per_cm2": {"Sc": 3.63, "Te": 3.63}, "method": "Learned potentials made this structure. NEP89 quenched the two films, and PET-MAD relaxed them, and then, with every mass set to 25 u, melted the middle of the stack at 5000 K, held it at 3200 K for 4.5 ps, cooled it to 1400 K in 9 ps and then to 100 K, and relaxed it. r²SCAN at 500 eV (PAW, Γ point, dipole correction) then relaxed it for up to 12 steps, towards 0.12 eV/Å. Atoms tagged 0 stayed where the potentials put them, and those tagged 2 moved as one body. The undoped stacks' and crystalline oxides' values were calculated beforehand in the DFT code, with the same PAW files. A threshold shift is the vacuum step of a blank, which is the same stack with a layer of HfO₂, less this stack's.", "check_against_measurements": "This method missed its check: for six elements, differences between mean shifts were 0.32 V off, where 0.25 was allowed and predicting no change gives 0.44. That supports a large change's direction, and not its size. The other quantities are unchecked. Measured with Sc alone, in other stacks: −0.05 V for a whole film of its oxide, with fixed charge taken out (Adachi et al., ECS Transactions 11(4), 157, 2007). No measured shift was compared for Te.", "limits": "There is no silicon channel, gate metal or fixed charge, and the layer was put at the interface by hand. The potentials have no explicit long-range electrostatics. PET-MAD's energies favour large dipoles more than r²SCAN's do, so it probably exaggerates differences between layers. The slab's free faces can set its gap. The melt's height is fixed by an assumed volume for each oxide, which the added thickness mostly repeats.", "note": "This is one small glass. Its step scatters from glass to glass by 0.6 to 1.2 V, depending on the layer, so only the mean of many is a prediction. A state's shares are as the DFT code divides it among the atoms, and another division would give other shares.", "zero_of_the_shifts": "The blank only adds HfO₂ to HfO₂, which should shift nothing, yet its vacuum step lies 0.26 ± 0.05 V from that of the stack with no layer, for an unknown cause. So the zero of these shifts is unsure by about that much, and those from the blank were mostly more negative than the measured ones.", "threshold_shift_of_all_cells_V": {"mean": -0.511, "standard_error": 0.065, "cells": 126, "mean_from_the_stack_with_no_layer": -0.248}, "r2SCAN": {"vacuum_step_hafnia_less_silica_eV": -2.265, "slab_gap_eV": 3.171, "highest_filled_state_shares": {"O": 0.81, "Si": 0.04, "Hf": 0.01, "Sc": 0.0, "Te": 0.14}, "lowest_empty_state_shares": {"O": 0.42, "Si": 0.0, "Hf": 0.06, "Sc": 0.05, "Te": 0.46}, "threshold_shift_V": 0.621, "largest_force_left_eV_per_angstrom": 0.12, "dopants": {"Sc": {"effective_coordination_number": 4.48, "oxygen_bond_angstrom": 2.051, "share_of_its_oxygens_on_Si": 0.29, "share_of_its_oxygens_on_Hf": 0.53}, "Te": {"effective_coordination_number": 3.08, "oxygen_bond_angstrom": 1.914, "share_of_its_oxygens_on_Si": 0.08, "share_of_its_oxygens_on_Hf": 0.69}}, "Si_O_Si_bridges": 42, "oxygens_on_one_Si": 11, "O_O_bonds": 0}, "structure_from_the_learned_potentials": {"cell_angstrom": [10.5, 10.5, 30.0], "elements": "O O O O O O Si Si Si O O O Si O Si Si Si Si O O O O O Si O O O Si O O Si O O O Si O O O Si O O Si O O O O O Si Si O Si O O O O O Si O O Si O Si O Si Si Si O O Si O O O O Hf Hf O Hf Hf O O Hf O O O Hf O O O O O O O Hf O Hf O O O O O Hf Hf O O O Hf Hf Hf O Hf O Hf O O O Hf O Hf O O O O O Hf O O O O O Hf O O Hf O Hf O O O Hf O O Hf Hf O O O O Sc O O Sc O O O Sc O O O Te Sc Te O O Te O Te", "tags": "1100110000001101000110000111010110110110110000010000101110000101010101111222211212222121212221212122212221121111211212122121111222121111111122121111111111111111111111", "positions_angstrom": [[3.878, 7.842, 10.86], [3.067, 5.424, 11.022], [2.245, 6.961, 6.285], [9.739, 0.756, 5.499], [0.977, 1.204, 11.382], [7.199, 9.98, 10.195], [4.377, 3.445, 7.067], [8.325, 4.834, 6.847], [2.793, 5.748, 7.214], [3.972, 4.904, 6.435], [1.731, 2.239, 9.137], [9.006, 8.667, 5.827], [6.68, 0.181, 14.165], [5.282, 0.775, 13.601], [6.05, 4.673, 9.075], [7.867, 0.112, 11.5], [5.438, 9.182, 6.903], [8.047, 7.608, 6.624], [8.058, 1.578, 7.27], [1.034, 3.805, 11.377], [5.089, 7.681, 13.251], [2.16, 9.079, 8.036], [0.265, 2.458, 7.075], [9.608, 6.411, 8.858], [4.755, 3.789, 8.627], [7.079, 3.772, 9.972], [0.827, 9.538, 12.909], [0.448, 10.188, 11.515], [3.973, 8.956, 6.228], [5.601, 3.74, 12.906], [6.451, 1.424, 7.147], [7.63, 1.712, 11.571], [2.192, 9.537, 20.789], [10.213, 9.863, 7.706], [8.97, 5.745, 11.861], [9.606, 2.634, 10.091], [1.187, 9.284, 5.628], [5.482, 5.95, 9.864], [4.12, 3.345, 12.836], [9.506, 5.06, 7.96], [9.585, 5.98, 10.383], [3.736, 8.04, 12.481], [5.422, 9.258, 8.546], [1.712, 4.614, 7.686], [3.032, 2.526, 6.953], [6.487, 8.022, 6.497], [5.645, 2.652, 6.435], [3.908, 6.413, 10.061], [9.346, 2.083, 6.409], [3.34, 6.514, 8.526], [2.411, 8.58, 6.5], [6.914, 4.845, 7.694], [7.665, 1.291, 14.721], [8.411, 7.38, 8.233], [0.842, 9.374, 10.184], [9.361, 10.2, 11.458], [0.725, 2.516, 10.47], [0.404, 7.352, 8.629], [8.251, 6.157, 5.91], [1.647, 2.975, 7.708], [6.047, 0.08, 6.344], [4.285, 0.495, 12.33], [5.942, 1.275, 8.68], [8.222, 3.076, 10.877], [10.173, 9.781, 6.085], [5.788, 10.433, 9.571], [8.738, 3.546, 5.926], [4.849, 0.23, 10.851], [0.667, 8.96, 8.65], [3.533, 1.942, 12.289], [3.419, 9.682, 12.748], [7.252, 9.863, 12.847], [7.088, 1.148, 19.352], [2.09, 4.397, 22.969], [9.087, 4.391, 22.975], [0.338, 0.256, 22.677], [0.343, 6.98, 24.07], [7.486, 2.769, 20.364], [1.094, 5.375, 14.92], [7.341, 5.506, 22.69], [7.46, 8.025, 20.36], [7.341, 0.257, 22.684], [5.592, 5.837, 24.501], [0.322, 2.977, 22.486], [3.839, 1.728, 24.07], [9.057, 4.25, 20.805], [2.088, 0.588, 24.487], [10.182, 5.986, 12.937], [5.587, 3.025, 24.454], [5.743, 7.967, 17.104], [2.098, 8.28, 24.433], [3.857, 8.23, 22.482], [0.334, 1.729, 24.069], [9.401, 6.95, 20.049], [3.848, 6.983, 24.069], [0.312, 9.655, 18.866], [9.094, 8.278, 24.447], [3.047, 1.064, 17.374], [2.094, 5.841, 24.493], [2.081, 3.027, 24.436], [5.593, 9.642, 22.965], [8.933, 5.456, 18.745], [9.09, 0.582, 24.495], [3.842, 0.257, 22.675], [5.598, 8.279, 24.445], [8.847, 0.292, 18.934], [3.792, 8.083, 20.328], [5.593, 4.392, 22.978], [6.992, 6.331, 19.36], [0.281, 8.346, 20.401], [1.921, 4.255, 20.855], [5.681, 4.907, 18.817], [5.584, 0.582, 24.493], [0.873, 7.894, 15.451], [8.674, 3.591, 15.829], [7.337, 1.729, 24.077], [4.194, 6.243, 19.496], [9.089, 9.642, 22.968], [7.555, 5.79, 14.663], [9.096, 5.835, 24.499], [3.847, 2.978, 22.489], [8.57, 4.17, 12.025], [3.845, 5.504, 22.685], [9.295, 1.509, 15.972], [9.352, 1.66, 20.481], [9.727, 1.813, 17.869], [5.616, 8.844, 20.721], [9.08, 3.026, 24.453], [7.335, 2.975, 22.492], [2.091, 9.646, 22.962], [9.025, 9.427, 20.857], [0.339, 5.503, 22.684], [2.253, 5.419, 19.235], [1.874, 7.086, 20.258], [0.233, 3.12, 20.384], [7.587, 3.937, 18.68], [1.605, 1.99, 19.236], [3.613, 9.132, 18.576], [1.691, 5.29, 12.528], [5.777, 3.948, 20.578], [0.337, 8.228, 22.484], [7.345, 6.982, 24.076], [7.779, 8.436, 16.657], [7.347, 8.227, 22.487], [7.797, 6.8, 12.041], [3.302, 9.11, 15.771], [0.501, 0.808, 15.325], [2.09, 10.476, 18.968], [8.614, 8.069, 14.855], [0.311, 4.545, 18.813], [9.682, 6.4, 15.033], [2.499, 7.163, 13.094], [2.972, 4.148, 13.569], [5.95, 4.729, 16.779], [1.478, 9.724, 14.671], [6.39, 9.48, 15.236], [8.593, 10.287, 16.822], [3.441, 3.871, 18.276], [2.332, 6.648, 15.612], [6.999, 7.63, 13.542], [6.914, 4.096, 15.213], [1.948, 6.286, 17.44], [8.887, 6.631, 17.104], [4.737, 9.556, 16.89], [7.799, 8.949, 18.68], [2.142, 2.682, 17.499]]}, "structure_after_r2SCAN": {"cell_angstrom": [10.5, 10.5, 30.0], "elements": "O O O O O O Si Si Si O O O Si O Si Si Si Si O O O O O Si O O O Si O O Si O O O Si O O O Si O O Si O O O O O Si Si O Si O O O O O Si O O Si O Si O Si Si Si O O Si O O O O Hf Hf O Hf Hf O O Hf O O O Hf O O O O O O O Hf O Hf O O O O O Hf Hf O O O Hf Hf Hf O Hf O Hf O O O Hf O Hf O O O O O Hf O O O O O Hf O O Hf O Hf O O O Hf O O Hf Hf O O O O Sc O O Sc O O O Sc O O O Te Sc Te O O Te O Te", "tags": "1100110000001101000110000111010110110110110000010000101110000101010101111222211212222121212221212122212221121111211212122121111222121111111122121111111111111111111111", "positions_angstrom": [[3.922, 7.88, 10.827], [3.123, 5.454, 11.023], [2.245, 6.961, 6.285], [9.739, 0.756, 5.499], [1.058, 1.23, 11.398], [7.307, 9.992, 10.09], [4.377, 3.445, 7.067], [8.325, 4.834, 6.847], [2.793, 5.748, 7.214], [3.972, 4.904, 6.435], [1.731, 2.239, 9.137], [9.006, 8.667, 5.827], [6.847, 0.233, 14.059], [5.399, 0.811, 13.607], [6.05, 4.673, 9.075], [7.929, 0.141, 11.407], [5.438, 9.182, 6.903], [8.047, 7.608, 6.624], [8.058, 1.578, 7.27], [1.095, 3.82, 11.39], [5.199, 7.748, 13.194], [2.16, 9.079, 8.036], [0.265, 2.458, 7.075], [9.608, 6.411, 8.858], [4.755, 3.789, 8.627], [7.104, 3.8, 9.969], [0.907, 9.5, 12.849], [0.515, 10.218, 11.497], [3.973, 8.956, 6.228], [5.648, 3.83, 12.774], [6.451, 1.424, 7.147], [7.63, 1.727, 11.517], [2.54, 9.613, 20.619], [10.213, 9.863, 7.706], [9.029, 5.736, 11.838], [9.645, 2.66, 10.115], [1.187, 9.284, 5.628], [5.505, 5.97, 9.846], [4.187, 3.386, 12.768], [9.506, 5.06, 7.96], [9.646, 5.931, 10.365], [3.832, 8.076, 12.445], [5.422, 9.258, 8.546], [1.712, 4.614, 7.686], [3.032, 2.526, 6.953], [6.487, 8.022, 6.497], [5.645, 2.652, 6.435], [3.942, 6.44, 10.039], [9.346, 2.083, 6.409], [3.34, 6.514, 8.526], [2.411, 8.58, 6.5], [6.914, 4.845, 7.694], [7.886, 1.322, 14.55], [8.411, 7.38, 8.233], [0.861, 9.391, 10.17], [9.434, 10.299, 11.471], [0.764, 2.534, 10.482], [0.404, 7.352, 8.629], [8.251, 6.157, 5.91], [1.647, 2.975, 7.708], [6.047, 0.08, 6.344], [4.403, 0.52, 12.336], [5.942, 1.275, 8.68], [8.244, 3.1, 10.868], [10.173, 9.781, 6.085], [5.851, 10.422, 9.549], [8.738, 3.546, 5.926], [4.976, 0.189, 10.882], [0.667, 8.96, 8.65], [3.638, 1.953, 12.264], [3.5, 9.723, 12.766], [7.303, 9.874, 12.734], [7.45, 1.222, 19.156], [2.452, 4.445, 22.794], [9.449, 4.438, 22.8], [0.7, 0.303, 22.502], [0.706, 7.028, 23.896], [7.842, 2.831, 20.182], [1.265, 5.492, 14.876], [7.703, 5.554, 22.515], [7.822, 8.105, 20.19], [7.703, 0.304, 22.509], [5.955, 5.884, 24.326], [0.685, 3.025, 22.311], [4.202, 1.775, 23.895], [9.41, 4.32, 20.64], [2.45, 0.635, 24.312], [10.262, 5.988, 12.888], [5.949, 3.073, 24.28], [6.036, 8.05, 17.016], [2.46, 8.328, 24.258], [4.219, 8.277, 22.307], [0.697, 1.776, 23.894], [9.769, 7.032, 19.863], [4.21, 7.03, 23.895], [0.663, 9.741, 18.697], [9.456, 8.325, 24.272], [3.283, 1.146, 17.136], [2.456, 5.888, 24.318], [2.444, 3.075, 24.261], [5.956, 9.69, 22.791], [9.283, 5.532, 18.589], [9.452, 0.63, 24.32], [4.205, 0.304, 22.5], [5.96, 8.326, 24.27], [9.211, 0.376, 18.726], [4.138, 8.151, 20.151], [5.955, 4.439, 22.803], [7.346, 6.398, 19.223], [0.651, 8.419, 20.224], [2.277, 4.323, 20.685], [6.03, 4.994, 18.674], [5.947, 0.63, 24.318], [1.107, 8.026, 15.374], [8.93, 3.646, 15.64], [7.7, 1.776, 23.902], [4.533, 6.309, 19.316], [9.451, 9.689, 22.793], [7.738, 5.844, 14.582], [9.458, 5.883, 24.324], [4.21, 3.026, 22.314], [8.598, 4.172, 12.043], [4.207, 5.552, 22.51], [9.58, 1.566, 15.742], [9.715, 1.735, 20.266], [10.075, 1.883, 17.625], [5.97, 8.904, 20.556], [9.443, 3.073, 24.278], [7.698, 3.023, 22.317], [2.454, 9.694, 22.787], [9.396, 9.493, 20.694], [0.702, 5.551, 22.509], [2.584, 5.496, 19.061], [2.239, 7.144, 20.144], [0.591, 3.201, 20.225], [7.944, 4.008, 18.522], [1.914, 2.069, 19.056], [3.925, 9.208, 18.423], [1.766, 5.306, 12.522], [6.124, 4.004, 20.414], [0.7, 8.276, 22.31], [7.708, 7.03, 23.902], [8.053, 8.523, 16.522], [7.709, 8.274, 22.312], [7.866, 6.809, 11.966], [3.576, 9.129, 15.659], [0.809, 0.934, 15.108], [2.431, 10.572, 18.793], [8.792, 8.127, 14.706], [0.65, 4.598, 18.644], [9.877, 6.483, 14.926], [2.612, 7.198, 13.082], [3.034, 4.136, 13.55], [6.25, 4.745, 16.656], [1.755, 9.798, 14.507], [6.61, 9.54, 15.153], [8.913, 10.351, 16.626], [3.661, 3.955, 18.018], [2.524, 6.764, 15.531], [7.121, 7.664, 13.47], [7.166, 4.125, 15.077], [2.145, 6.493, 17.371], [9.164, 6.71, 16.965], [5.014, 9.619, 16.731], [8.15, 9.041, 18.528], [2.359, 2.746, 17.289]]}, "run_times": ["melt and quench of 2 cells with the learned potential PET-MAD, 64 runs (166 atoms): 2,055 to 4,814 s each on 4 vCPUs (AMD EPYC, Intel Xeon).", "r²SCAN relaxation, 128 runs (166 atoms): 116 to 928 s each on 16 vCPUs (AMD EPYC, Intel Xeon).", "HSE06 single point, 4 runs (166 atoms): 445 to 542 s each on 16 vCPUs (AMD EPYC)."]}